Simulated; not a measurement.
{"formula": "HfCoRhSn", "space_group": "F-43m", "property": "magnetic ground state among collinear orders", "method": {"name": "r²SCAN", "program": "dft", "known_error": "On metals of V to Ni other than oxides and halides in our tests, it told rightly whether a magnet has a net moment or is an antiferromagnet in 82 of 96, made strong magnets' net moments 14% too large on average, and gave moments to 13 of 22 that have no magnetic order. Its competing phases and elements may have used any of our builds. Put on one zero, their energies agreed within 0.13 meV per atom in nine of ten, but about one magnetic run in fifty ended in another state."}, "notes": ["The moments are spins alone, and a site's is that within a sphere whose radius is about 0.4 of its atom's shortest bond.", "The values with spin–orbit coupling rest on a further run, with no atom moved and the spins started along c. All the others leave it out.", "The polarisation is averaged over about 0.1 eV.", "r²SCAN puts the magnetic metals Cr, Fe and Co too low in energy beside many of their compounds, so one that has been made can seem unstable, most of all where that element is among its competing phases.", "r²SCAN can give a metal moments that are too large, or that the real one lacks, and can choose the wrong order."], "caution": "Some of these results are doubtful; see the notes after them.", "values": {"magnetic_order": "ferromagnetic", "kind_of_order_is_decided_in_this_method": true, "net_moment_μB_per_formula_unit": 2.0, "magnetisation_T": 0.36, "site_moments_μB": {"Co": 1.65, "Rh": 0.41, "Sn": 0.04}, "spin_polarisation_at_fermi_level_percent": 100, "whole_band_gap_of_the_insulating_spin_eV": 0.69, "with_spin_orbit": {"sizes_of_spin_moments_μB": {"Co": 1.65, "Rh": 0.4}, "net_spin_moment_μB_per_formula_unit": 2.0}, "without_it_on_the_same_k_points": {"sizes_of_spin_moments_μB": {"Co": 1.65, "Rh": 0.41}, "net_spin_moment_μB_per_formula_unit": 2.0}, "list_of_orders": [{"order": "parallel spins", "energy_meV_per_magnetic_atom": 0}, {"order": "spins opposed in 1/4 of the Co–Co pairs at 4.51 Å and half at 6.37 Å", "energy_meV_per_magnetic_atom": 17.7}, {"order": "spins opposed in half of the Co–Co pairs at 4.51 Å and all at 6.37 Å", "energy_meV_per_magnetic_atom": 23}, {"order": "spins opposed in 2/3 of the Co–Co pairs at 4.51 Å and none at 6.37 Å", "energy_meV_per_magnetic_atom": 33}]}, "structure": {"cell": {"a": 6.374}, "sites": [["Hf", "4a", 0, 0, 0], ["Co", "4c", 0.25, 0.25, 0.25], ["Rh", "4d", 0.75, 0.75, 0.75], ["Sn", "4b", 0.5, 0.5, 0.5]], "relaxed_in": "r²SCAN", "starting_structure": "a calculated one from the Alexandria database"}, "ground_state": {"method": "r²SCAN", "program": "dft", "energy_above_hull_meV_per_atom": 4}, "notes_on_the_results": {"notes": ["By their coarse meshes of k-points, the list's energies can be several meV off.", "This is the lowest state found from seven collinear starts. The list's distances and energies, per Co, are from rougher runs with fewer k-points, on the structure relaxed from parallel spins. With the two compared states relaxed and with the full k-points, the best other state of short period (spins opposed in half of the pairs at 4.51 Å and all at 6.37 Å) lies 21 meV per Co higher. An order that turns over less often, as with two layers up and two down, or unevenly, as with one spin in four, lies closer to parallel spins, at +15.4 meV per Co with the full k-points, but isn't counted as the best other state. The list leaves out further states, from +34 up.", "It is a half-metal, with its gap in the minority spin."]}}